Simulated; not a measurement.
{"formula": "U2Re2C3", "space_group": "C2/m", "property": "plasma frequency and Fermi velocity", "method": {"name": "r²SCAN", "program": "The DFT code and BoltzTraP2 26.3.1", "known_error": "In our tests on 28 metals, its plasma frequencies missed the measured ones by 13% in the median and were mostly too high, most of all in the magnets Fe and FeSn, at 1.7 and 2.6 times the measured."}, "notes": ["BoltzTraP2 interpolated the bands from 2128 irreducible k-points. The sums over the Fermi surface are at 300 K, without spin–orbit coupling. The plasma frequency is Drude's, unscreened. All electrons are taken to have one mean free path λ, which isn't calculated. Correlations that make electrons heavier are left out.", "In reality an actinide's 5f bands are much changed by spin–orbit coupling and by correlation, which are left out, so these figures are only a rough guide wherever those bands reach the Fermi level.", "These are the figures of the magnetic order that is given, and can change much with that order.", "The remaining notes are on the crystal's structure and ground state.", "A partly filled 5f shell has several states in r²SCAN, and a calculation can end in one that is up to 0.1 eV per atom above the lowest, with another gap and another ranking of the magnetic orders. In our tests, r²SCAN's volumes for metals with moments on uranium ran from 4% too small to 7% too large. In our tests against measurement, r²SCAN bound uranium's carbides too weakly, by 0.05 to 0.3 eV per atom, and most where they have least carbon.", "DFT can miss strong correlation in the 5f bands of uranium, so the real states at the Fermi level may be quite different.", "r²SCAN can give a metal moments that are too large, or that the real one lacks, and can choose the wrong order."], "caution": "The crystal's structure or ground state is in some doubt; see the notes after the results.", "structure": {"cell": {"a": 11.414, "b": 3.116, "c": 5.662, "beta": 104.42}, "sites": [["U", "4i", 0.3982, 0, 0.6674], ["Re", "4i", 0.1564, 0, 0.8823], ["C", "2a", 0, 0, 0], ["C", "4i", 0.2569, 0, 0.2589]], "relaxed_in": "r²SCAN", "starting_structure": "a calculated one from the Materials Project"}, "values": {"plasma_frequency_eV": 1.43, "rms_fermi_velocity_1e5_m_per_s": 1.53, "resistivity_times_mean_free_path_1e-16_ohm_m2": 39.8, "lowest_plasma_frequency_eV": 1.1, "highest_plasma_frequency_eV": 1.69, "resistivity_times_mean_free_path_along_best_axis_1e-16_ohm_m2": 29.0, "resistivity_times_mean_free_path_along_worst_axis_1e-16_ohm_m2": 65.5}, "ground_state": {"method": "r²SCAN", "program": "dft", "energy_above_hull_meV_per_atom": 109, "magnetic_order": "antiferromagnetic"}, "notes_on_the_results": {"notes": ["The plasma frequency is 1.69 eV along b, 1.45 at 12° from a and 1.10 at 12° from the normal to the ab plane, with a root mean square of 1.43. On their own k-mesh, these sums have 0.47 states per eV and atom at the Fermi level.", "The resistivity times λ is 29.0 × 10⁻¹⁶ Ω m² along b, 39.0 at 13° from a and 65.5 at 13° from the normal to the ab plane, with a harmonic mean of 39.8.", "The remaining notes are on the crystal's structure and ground state.", "The crystal lies 109 meV per atom above another structure of this formula, one from the Materials Project in space group C2/m too but with its atoms arranged differently.", "The ground state's moments on uranium are the spins alone, without the orbital moments that spin–orbit coupling brings. The real moments on uranium, and their order, may be quite different, and in many such metals they vanish."]}, "run_times": {"this_property": ["r²SCAN single point with band energies, 11 runs (14 atoms, 432 k-points, spin-polarised): from 1.7 min (bands at 117 k-points) to 2.8 min (bands at 532 k-points) on 16 vCPUs (AMD EPYC), summing to 25 min.", "BoltzTraP2, band interpolation and Boltzmann transport, 4 runs (14 atoms, 24 bands): from 6 s (117 irreducible k-points) to 25 s (2,128 irreducible k-points) on 4 vCPUs, summing to 44 s.", "Together these used 6.8 vCPU-hours."]}}